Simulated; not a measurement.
{"formula": "MgHf5Zn6", "space_group": "Immm", "property": "plasma frequency and Fermi velocity", "method": {"name": "r²SCAN", "program": "The DFT code and BoltzTraP2 26.3.1", "known_error": "In our tests on 28 metals, its plasma frequencies missed the measured ones by 13% in the median and were mostly too high, most of all in the magnets Fe and FeSn, at 1.7 and 2.6 times the measured."}, "notes": ["BoltzTraP2 interpolated the bands from 438 irreducible k-points. The sums over the Fermi surface are at 300 K, without spin–orbit coupling. The plasma frequency is Drude's, unscreened. All electrons are taken to have one mean free path λ, which isn't calculated. Correlations that make electrons heavier are left out."], "values": {"plasma_frequency_eV": 2.67, "rms_fermi_velocity_1e5_m_per_s": 3.03, "resistivity_times_mean_free_path_1e-16_ohm_m2": 22.7, "lowest_plasma_frequency_eV": 1.94, "highest_plasma_frequency_eV": 3.07, "resistivity_times_mean_free_path_along_best_axis_1e-16_ohm_m2": 17.6, "resistivity_times_mean_free_path_along_worst_axis_1e-16_ohm_m2": 36.0}, "structure": {"cell": {"a": 4.575, "b": 6.627, "c": 13.873}, "sites": [["Mg", "2a", 0, 0, 0], ["Hf", "2d", 0.5, 0, 0.5], ["Hf", "4i", 0, 0, 0.3343], ["Hf", "4j", 0.5, 0, 0.1652], ["Zn", "4h", 0, 0.2589, 0.5], ["Zn", "8l", 0, 0.2457, 0.1654]], "relaxed_in": "r²SCAN", "starting_structure": "a calculated one from the Alexandria database"}, "ground_state": {"method": "r²SCAN", "program": "dft", "energy_above_hull_meV_per_atom": 34, "magnetic_order": "none"}, "notes_on_the_results": {"notes": ["The plasma frequency is 3.07 eV along a, 2.87 along b and 1.94 along c, with a root mean square of 2.67. On their own k-mesh, these sums have 0.52 states per eV and atom at the Fermi level.", "The resistivity times λ is 17.6 × 10⁻¹⁶ Ω m² along a, 21.1 along b and 36.0 along c, with a harmonic mean of 22.7."]}, "run_times": {"this_property": ["r²SCAN single point with band energies, 5 runs (12 atoms, 192 k-points): from 7 s (bands at 66 k-points) to 68 s (bands at 320 k-points) on 16 vCPUs, summing to 2.1 min.", "BoltzTraP2, band interpolation and Boltzmann transport, 3 runs (12 atoms): from 4 s (6 bands, 66 irreducible k-points) to 6 s (7 bands, 438 irreducible k-points) on 4 vCPUs (AMD EPYC), summing to 15 s.", "Together these used 35 vCPU-minutes."]}}